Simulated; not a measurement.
{"formula": "Na2Ga2GeS6", "space_group": "Fdd2", "property": "Raman spectrum", "method": {"name": "harmonic modes at Γ, from force constants, Born charges and Raman tensors by perturbation theory in r²SCAN, with Placzek's formula for a powder's areas at 532 nm and 300 K, off resonance", "program": "The DFT code, with our own scripts for the modes, their symmetries and their areas", "known_error": "In our tests on 40 insulators, half of 110 measured Raman lines were met within 1.4%, and nine in ten within 7%; the line of largest area was the one that is measured strongest in 8 of 10 crystals (whose spectra we took from memory), and no efficiency was set against a measured one."}, "notes": ["Strongest means of largest area. Widths aren't calculated, and a narrow line may stand taller.", "Only a few kinds of bond are examined in naming a mode's motion, so it may also stretch others.", "Polar modes are given at their transverse frequencies, with only the Raman area that is scattered within about 15 cm⁻¹ of those. Their longitudinal and oblique waves scatter at other frequencies, and are left out of the lines, the total and the shares.", "Stability away from Γ wasn't calculated.", "The remaining notes are on the crystal's structure and ground state.", "The gap in r²SCAN is typically 20 to 30% too narrow, by our tests."], "values": {"lines_allowed_by_symmetry": 63, "strongest_line_cm-1": 306, "strongest_line_percent_of_area": 35, "strongest_line_efficiency_1e-9_per_cm_per_sr": 500, "total_efficiency_1e-9_per_cm_per_sr": 1400, "lines": [{"frequency_cm-1": 38, "symmetry": "A2", "area_percent_of_strongest": null, "kinetic_energy_and_motion": "Na 54%, S 34%"}, {"frequency_cm-1": 48, "symmetry": "B1", "area_percent_of_strongest": null, "kinetic_energy_and_motion": "Na 41%, S 32%, Ga 24%"}, {"frequency_cm-1": 49, "symmetry": "A1", "area_percent_of_strongest": null, "kinetic_energy_and_motion": "S 37%, Ga 33%, Na 29%"}, {"frequency_cm-1": 52, "symmetry": "B2", "area_percent_of_strongest": "<1", "kinetic_energy_and_motion": "Na 58%, S 23%, Ge 15%"}, {"frequency_cm-1": 68, "symmetry": "A2", "area_percent_of_strongest": 2, "kinetic_energy_and_motion": "Na 45%, S 31%, Ge 17%"}, {"frequency_cm-1": 73, "symmetry": "A1", "area_percent_of_strongest": "<1", "kinetic_energy_and_motion": "Na 65%, S 20%"}, {"frequency_cm-1": 74, "symmetry": "B1", "area_percent_of_strongest": "<1", "kinetic_energy_and_motion": "Na 39%, Ga 31%, S 28%"}, {"frequency_cm-1": 75, "symmetry": "B2", "area_percent_of_strongest": "<1", "kinetic_energy_and_motion": "S 47%, Ga 32%, Na 20%"}, {"frequency_cm-1": 91, "symmetry": "B2", "area_percent_of_strongest": "<1", "kinetic_energy_and_motion": "S 32%, Na 29%, Ge 23%"}, {"frequency_cm-1": 93, "symmetry": "B1", "area_percent_of_strongest": 4, "kinetic_energy_and_motion": "S 36%, Na 34%, Ga 25%"}, {"frequency_cm-1": 96, "symmetry": "A1", "area_percent_of_strongest": 4, "kinetic_energy_and_motion": "Ga 36%, S 34%, Na 28%"}, {"frequency_cm-1": 100, "symmetry": "A2", "area_percent_of_strongest": 3, "kinetic_energy_and_motion": "Ga 49%, S 32%, Na 18%"}, {"frequency_cm-1": 101, "symmetry": "A2", "area_percent_of_strongest": "<1", "kinetic_energy_and_motion": "Ga 42%, S 40%, Na 18%"}, {"frequency_cm-1": 108, "symmetry": "B1", "area_percent_of_strongest": "<1", "kinetic_energy_and_motion": "Ga 35%, S 28%, Na 23%"}, {"frequency_cm-1": 111, "symmetry": "B2", "area_percent_of_strongest": 3, "kinetic_energy_and_motion": "S 44%, Na 22%, Ga 20%"}, {"frequency_cm-1": 118, "symmetry": "A1", "area_percent_of_strongest": 29, "kinetic_energy_and_motion": "Ga 35%, S 30%, Ge 25%"}, {"frequency_cm-1": 120, "symmetry": "A2", "area_percent_of_strongest": "<1", "kinetic_energy_and_motion": "S 49%, Ga 28%, Ge 16%"}, {"frequency_cm-1": 125, "symmetry": "B1", "area_percent_of_strongest": 6, "kinetic_energy_and_motion": "S 58%, Ga 33%"}, {"frequency_cm-1": 128, "symmetry": "B2", "area_percent_of_strongest": "<1", "kinetic_energy_and_motion": "Na 42%, S 27%, Ga 25%"}, {"frequency_cm-1": 131, "symmetry": "A1", "area_percent_of_strongest": 3, "kinetic_energy_and_motion": "S 53%, Ga 27%, Na 20%"}, {"frequency_cm-1": 137, "symmetry": "B1", "area_percent_of_strongest": "<1", "kinetic_energy_and_motion": "S 41%, Na 32%, Ge 19%"}, {"frequency_cm-1": 137, "symmetry": "B2", "area_percent_of_strongest": 5, "kinetic_energy_and_motion": "S 64%, Na 24%"}, {"frequency_cm-1": 138, "symmetry": "A2", "area_percent_of_strongest": "<1", "kinetic_energy_and_motion": "Na 45%, S 39%, Ga 16%"}, {"frequency_cm-1": 149, "symmetry": "A1", "area_percent_of_strongest": 14, "kinetic_energy_and_motion": "Na 39%, S 36%"}, {"frequency_cm-1": 152, "symmetry": "B1", "area_percent_of_strongest": "<1", "kinetic_energy_and_motion": "Ge 49%, S 43%"}, {"frequency_cm-1": 153, "symmetry": "B1", "area_percent_of_strongest": 2, "kinetic_energy_and_motion": "S 63%, Na 35%"}, {"frequency_cm-1": 155, "symmetry": "A2", "area_percent_of_strongest": "<1", "kinetic_energy_and_motion": "Na 48%, S 33%, Ge 17%"}, {"frequency_cm-1": 166, "symmetry": "A1", "area_percent_of_strongest": 3, "kinetic_energy_and_motion": "Na 49%, S 43%"}, {"frequency_cm-1": 168, "symmetry": "B2", "area_percent_of_strongest": 2, "kinetic_energy_and_motion": "S 52%, Ga 22%"}, {"frequency_cm-1": 176, "symmetry": "B2", "area_percent_of_strongest": "<1", "kinetic_energy_and_motion": "S 45%, Ga 30%, Na 17%"}, {"frequency_cm-1": 177, "symmetry": "A1", "area_percent_of_strongest": "<1", "kinetic_energy_and_motion": "S 69%"}, {"frequency_cm-1": 184, "symmetry": "A2", "area_percent_of_strongest": 1, "kinetic_energy_and_motion": "S 47%, Ga 40%"}, {"frequency_cm-1": 200, "symmetry": "A2", "area_percent_of_strongest": "<1", "kinetic_energy_and_motion": "S 59%, Ga 18%, Na 17%"}, {"frequency_cm-1": 202, "symmetry": "B1", "area_percent_of_strongest": "<1", "kinetic_energy_and_motion": "Na 55%, S 44%"}, {"frequency_cm-1": 204, "symmetry": "B2", "area_percent_of_strongest": "<1", "kinetic_energy_and_motion": "Na 52%, S 37%"}, {"frequency_cm-1": 215, "symmetry": "B1", "area_percent_of_strongest": 4, "kinetic_energy_and_motion": "S 54%, Na 25%, Ge 17%"}, {"frequency_cm-1": 223, "symmetry": "B2", "area_percent_of_strongest": "<1", "kinetic_energy_and_motion": "S 40%, Ge 25%, Ga 24%"}, {"frequency_cm-1": 224, "symmetry": "A1", "area_percent_of_strongest": 1, "kinetic_energy_and_motion": "S 60%, Na 35%"}, {"frequency_cm-1": 233, "symmetry": "A2", "area_percent_of_strongest": "<1", "kinetic_energy_and_motion": "S 61%, Na 35%"}, {"frequency_cm-1": 297, "symmetry": "B1", "area_percent_of_strongest": 3, "kinetic_energy_and_motion": "S 85%; stretches Ga–S"}, {"frequency_cm-1": 299, "symmetry": "B2", "area_percent_of_strongest": 1, "kinetic_energy_and_motion": "S 81%, Ga 19%; stretches Ga–S"}, {"frequency_cm-1": 306, "symmetry": "A1", "area_percent_of_strongest": 100, "kinetic_energy_and_motion": "S 94%; stretches Ga–S"}, {"frequency_cm-1": 319, "symmetry": "A2", "area_percent_of_strongest": 3, "kinetic_energy_and_motion": "S 81%, Ga 19%; stretches Ga–S"}, {"frequency_cm-1": 320, "symmetry": "A1", "area_percent_of_strongest": 17, "kinetic_energy_and_motion": "S 82%, Ga 17%; stretches Ga–S"}, {"frequency_cm-1": 323, "symmetry": "B2", "area_percent_of_strongest": 3, "kinetic_energy_and_motion": "S 79%, Ga 16%; stretches Ga–S"}, {"frequency_cm-1": 325, "symmetry": "B1", "area_percent_of_strongest": 1, "kinetic_energy_and_motion": "S 74%, Ga 24%; stretches Ga–S"}, {"frequency_cm-1": 330, "symmetry": "A2", "area_percent_of_strongest": 1, "kinetic_energy_and_motion": "S 78%, Ga 21%; stretches Ga–S"}, {"frequency_cm-1": 336, "symmetry": "B2", "area_percent_of_strongest": 1, "kinetic_energy_and_motion": "S 64%, Ga 33%; stretches Ga–S"}, {"frequency_cm-1": 337, "symmetry": "A2", "area_percent_of_strongest": 1, "kinetic_energy_and_motion": "S 73%, Ga 27%; stretches Ga–S"}, {"frequency_cm-1": 345, "symmetry": "B1", "area_percent_of_strongest": 3, "kinetic_energy_and_motion": "S 78%, Ga 22%; stretches Ga–S"}, {"frequency_cm-1": 347, "symmetry": "A1", "area_percent_of_strongest": 2, "kinetic_energy_and_motion": "S 68%, Ga 32%; stretches Ga–S"}, {"frequency_cm-1": 351, "symmetry": "A1", "area_percent_of_strongest": "<1", "kinetic_energy_and_motion": "S 73%, Ga 26%; stretches Ga–S"}, {"frequency_cm-1": 362, "symmetry": "B1", "area_percent_of_strongest": 1, "kinetic_energy_and_motion": "S 59%, Ga 36%; stretches Ga–S"}, {"frequency_cm-1": 368, "symmetry": "A2", "area_percent_of_strongest": "<1", "kinetic_energy_and_motion": "S 83%; stretches Ga–S"}, {"frequency_cm-1": 369, "symmetry": "B2", "area_percent_of_strongest": 1, "kinetic_energy_and_motion": "S 80%; stretches Ga–S"}, {"frequency_cm-1": 376, "symmetry": "A2", "area_percent_of_strongest": "<1", "kinetic_energy_and_motion": "S 92%; stretches Ge–S and Ga–S"}, {"frequency_cm-1": 381, "symmetry": "A1", "area_percent_of_strongest": 41, "kinetic_energy_and_motion": "S 92%; stretches Ge–S and Ga–S"}, {"frequency_cm-1": 386, "symmetry": "A1", "area_percent_of_strongest": 5, "kinetic_energy_and_motion": "S 66%, Ge 32%; stretches Ge–S"}, {"frequency_cm-1": 388, "symmetry": "B1", "area_percent_of_strongest": 2, "kinetic_energy_and_motion": "S 68%, Ge 30%; stretches Ge–S"}, {"frequency_cm-1": 388, "symmetry": "B2", "area_percent_of_strongest": 1, "kinetic_energy_and_motion": "S 74%, Ge 22%; stretches Ge–S"}, {"frequency_cm-1": 407, "symmetry": "A2", "area_percent_of_strongest": 1, "kinetic_energy_and_motion": "S 67%, Ge 30%; stretches Ge–S"}, {"frequency_cm-1": 410, "symmetry": "B2", "area_percent_of_strongest": 2, "kinetic_energy_and_motion": "S 68%, Ge 30%; stretches Ge–S"}, {"frequency_cm-1": 414, "symmetry": "B1", "area_percent_of_strongest": 3, "kinetic_energy_and_motion": "S 68%, Ge 31%; stretches Ge–S"}], "optical_modes_by_where_symmetry_allows_them": {"Raman": "16A2", "Raman and infrared": "15A1 + 16B1 + 16B2"}, "mean_electronic_permittivity": 4.27}, "structure": {"cell": {"a": 12.588, "b": 22.667, "c": 7.322}, "sites": [["Na", "16b", 0.0834, 0.2049, 0], ["Ga", "16b", 0.1092, 0.1171, 0.538], ["Ge", "8a", 0, 0, 0.2536], ["S", "16b", 0.0502, 0.4251, 0.5806], ["S", "16b", 0.0643, 0.3612, 0.0689], ["S", "16b", 0.1109, 0.2735, 0.6763]], "relaxed_in": "r²SCAN", "starting_structure": "a measured one from the Crystallography Open Database"}, "ground_state": {"method": "r²SCAN", "program": "dft", "energy_above_hull_meV_per_atom": 0, "magnetic_order": "none"}, "notes_on_the_results": {"notes": ["Its lines under 50 cm⁻¹ aren't counted among the strongest, in the shares or in the efficiencies. They lie close to the laser's own line, and their areas go nearly as the inverse square of an unsure frequency. As calculated, and in percent of the strongest line above 50 cm⁻¹, those areas are under 1 at 38, under 1 at 48 and 7 at 49 cm⁻¹.", "In the vibration at 306 cm⁻¹, with the largest move of an atom taken as 0.1 Å, the first-order changes of length include +0.02 to +0.03 Å for Ge–S (2.21 to 2.22 Å long), +0.03 to +0.11 Å for Ga–S (2.25 to 2.31 Å long, and changing most at 2.31) and −0.05 to −0.03 Å for Na–S (2.81 to 2.91 Å long, and changing most at 2.91).", "For the three strongest lines above 50 cm⁻¹, the sites with at least 15% of the kinetic energy are: S3 (54%), S2 (23%) and S1 (18%) in the A1 line at 306 cm⁻¹; S3 (58%) and S1 (27%) in the A1 line at 381 cm⁻¹; Ga (35%) and Ge (25%) in the A1 line at 118 cm⁻¹. An element's sites are numbered in the structure's order."]}, "run_times": {"this_property": ["r²SCAN DFPT Γ-point phonons, permittivity and Born charges with their ground state (22 atoms, 21 k-points, further k-points of its own for the field's response): 5.7 min on 4 vCPUs (AMD EPYC).", "r²SCAN DFPT Raman tensors and χ⁽²⁾ with their ground state (22 atoms, 9 k-points, 18-point k-mesh for the density and further k-points of its own for the field's response): 11 s on one H100 GPU.", "Together these used 23 vCPU-minutes and 11 s of an H100."]}}